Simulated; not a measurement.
{"material": "amorphous SiO₂/largely crystalline HfO₂ with an oxide layer of 75% Mo and 25% Pb", "family": "dipole layers between amorphous silica and largely crystalline hafnia", "design": {"dopant": "Mo", "codopant": "Pb", "share": 25}, "added_cations_1e14_per_cm2": {"Mo": 5.44, "Pb": 1.81}, "method": "Learned potentials made this structure. NEP89 quenched the two films, and PET-MAD relaxed them, and then, with every mass set to 25 u, melted the middle of the stack at 5000 K, held it at 3200 K for 4.5 ps, cooled it to 1400 K in 9 ps and then to 100 K, and relaxed it. r²SCAN at 500 eV (PAW, Γ point, dipole correction) then relaxed it for up to 12 steps, towards 0.12 eV/Å. Atoms tagged 0 stayed where the potentials put them, and those tagged 2 moved as one body. The undoped stacks' and crystalline oxides' values were calculated beforehand in the DFT code, with the same PAW files. A threshold shift is the vacuum step of a blank, which is the same stack with a layer of HfO₂, less this stack's.", "check_against_measurements": "This method missed its check: for six elements, differences between mean shifts were 0.32 V off, where 0.25 was allowed and predicting no change gives 0.44. That supports a large change's direction, and not its size. The other quantities are unchecked. No measured shift was compared for Mo. No measured shift was compared for Pb.", "limits": "There is no silicon channel, gate metal or fixed charge, and the layer was put at the interface by hand. The potentials have no explicit long-range electrostatics. PET-MAD's energies favour large dipoles more than r²SCAN's do, so it probably exaggerates differences between layers. The slab's free faces can set its gap. The melt's height is fixed by an assumed volume for each oxide, which the added thickness mostly repeats.", "note": "This is one small glass. Its step scatters from glass to glass by 0.6 to 1.2 V, depending on the layer, so only the mean of many is a prediction. A state's shares are as the DFT code divides it among the atoms, and another division would give other shares.", "zero_of_the_shifts": "The blank only adds HfO₂ to HfO₂, which should shift nothing, yet its vacuum step lies 0.26 ± 0.05 V from that of the stack with no layer, for an unknown cause. So the zero of these shifts is unsure by about that much, and those from the blank were mostly more negative than the measured ones.", "threshold_shift_of_all_cells_V": {"mean": -0.467, "standard_error": 0.072, "cells": 124, "mean_from_the_stack_with_no_layer": -0.209}, "r2SCAN": {"vacuum_step_hafnia_less_silica_eV": -1.356, "slab_gap_eV": 2.093, "highest_filled_state_shares": {"O": 0.95, "Si": 0.0, "Hf": 0.05, "Mo": 0.0, "Pb": 0.0}, "lowest_empty_state_shares": {"O": 0.38, "Si": 0.0, "Hf": 0.03, "Mo": 0.59, "Pb": 0.0}, "threshold_shift_V": 0.589, "largest_force_left_eV_per_angstrom": 0.09, "dopants": {"Mo": {"effective_coordination_number": 4.07, "oxygen_bond_angstrom": 1.798, "share_of_its_oxygens_on_Si": 0.11, "share_of_its_oxygens_on_Hf": 0.59}, "Pb": {"effective_coordination_number": 3.1, "oxygen_bond_angstrom": 2.306, "share_of_its_oxygens_on_Si": 0.29, "share_of_its_oxygens_on_Hf": 0.29}}, "Si_O_Si_bridges": 46, "oxygens_on_one_Si": 4, "O_O_bonds": 0}, "structure_from_the_learned_potentials": {"cell_angstrom": [10.5, 10.5, 31.0], "elements": "O Si Si O O Si Si O O Si O O O O O O Si Si O O O O O Si O O O O O Si O O Si Si Si O O O O O Si O Si O O Si O Si O O O O O O Si Si Si O Si O Si O O O O O Si Si Si O O O O O Hf O O O O O Hf O Hf O Hf O O O O Hf O O O O O Hf O Hf Hf O Hf O O Hf Hf O O O O Hf O O Hf O O Hf Hf O Hf Hf O Hf Hf O O O Hf O O O O Hf O Hf O O Hf Hf O O O O O O O Mo O Mo O Mo O O Pb O O O O O O O O O Mo O Pb O O Mo O Mo O O", "tags": "1000100101101101111100110000111110100111001011001001100111001011001001112222122121212212112222211222212112121122122112121111112121122112221111111111111111111111111111111111", "positions_angstrom": [[1.735, 3.183, 11.171], [0.858, 0.258, 6.787], [0.683, 7.931, 6.439], [0.767, 7.976, 8.069], [5.073, 5.502, 15.783], [5.648, 7.048, 6.693], [1.409, 3.101, 6.852], [2.21, 5.542, 12.677], [6.904, 7.275, 5.641], [3.846, 0.998, 11.662], [0.037, 9.73, 12.233], [8.52, 2.298, 8.314], [4.237, 2.305, 12.522], [5.192, 0.077, 11.646], [2.857, 6.079, 8.159], [2.633, 0.118, 12.298], [2.74, 6.87, 13.442], [4.631, 3.58, 13.408], [8.91, 7.683, 11.474], [1.84, 8.91, 10.45], [10.346, 3.455, 6.594], [1.143, 9.414, 5.905], [8.798, 1.262, 18.424], [9.299, 9.247, 11.277], [4.306, 6.373, 6.038], [8.108, 4.556, 7.093], [7.948, 8.412, 7.726], [8.141, 2.042, 5.841], [7.976, 10.145, 11.65], [7.767, 2.676, 9.694], [10.399, 4.508, 12.367], [1.499, 5.555, 10.269], [4.988, 6.276, 11.828], [8.178, 8.204, 6.105], [6.601, 0.05, 10.859], [1.36, 10.481, 8.31], [1.685, 6.778, 5.911], [3.356, 1.466, 10.158], [6.414, 9.419, 9.719], [1.893, 8.18, 13.044], [8.206, 0.493, 6.395], [6.148, 6.028, 7.842], [8.923, 3.856, 12.196], [6.993, 0.261, 7.49], [8.456, 2.92, 13.382], [1.625, 9.384, 12.015], [1.627, 2.932, 8.439], [8.802, 3.104, 6.918], [9.89, 9.46, 9.773], [5.395, 8.51, 7.423], [6.852, 3.969, 9.344], [8.894, 3.024, 10.788], [4.044, 6.423, 10.515], [9.749, 0.4, 6.909], [2.838, 5.842, 6.565], [2.557, 2.837, 9.794], [7.902, 6.478, 11.059], [6.378, 6.949, 11.373], [6.639, 9.308, 8.158], [1.596, 1.596, 6.219], [1.299, 4.691, 11.646], [2.412, 4.269, 6.279], [4.284, 7.125, 13.015], [6.8, 1.508, 10.212], [9.667, 7.594, 5.916], [8.064, 9.692, 5.4], [3.018, 5.561, 9.644], [0.899, 9.18, 9.16], [7.376, 5.182, 8.41], [8.192, 6.113, 9.483], [8.022, 5.188, 12.008], [3.619, 4.048, 9.607], [4.582, 6.521, 23.789], [4.251, 8.271, 25.6], [3.103, 10.021, 25.174], [7.06, 4.771, 25.553], [0.711, 9.964, 19.953], [9.504, 8.274, 25.597], [7.103, 10.024, 23.594], [8.202, 8.095, 21.42], [0.439, 1.271, 24.067], [5.537, 4.692, 18.075], [5.696, 4.77, 24.075], [0.456, 6.741, 19.985], [3.106, 3.021, 25.171], [1.808, 4.776, 25.55], [9.308, 8.806, 15.631], [7.109, 6.515, 23.592], [5.889, 1.088, 22.027], [7.041, 9.93, 21.514], [4.579, 3.021, 23.78], [4.577, 10.024, 23.789], [9.83, 6.525, 23.784], [1.807, 1.271, 25.54], [9.504, 4.776, 25.6], [2.158, 10.348, 21.491], [3.367, 10.216, 19.631], [8.359, 6.522, 25.177], [5.694, 1.273, 24.078], [9.502, 1.267, 25.595], [8.357, 3.022, 25.182], [6.065, 6.953, 19.547], [1.854, 3.025, 23.587], [1.744, 3.067, 21.392], [3.447, 4.59, 19.03], [7.109, 3.022, 23.595], [3.481, 4.084, 21.099], [9.83, 3.025, 23.791], [8.826, 10.455, 20.826], [10.074, 1.212, 19.884], [9.823, 10.021, 23.779], [7.062, 8.271, 25.545], [5.335, 6.653, 17.526], [1.854, 10.018, 23.586], [1.858, 6.521, 23.587], [5.164, 2.805, 21.229], [6.925, 6.423, 21.354], [4.248, 1.276, 25.599], [4.566, 8.382, 20.041], [3.106, 6.52, 25.175], [6.633, 2.439, 19.942], [6.802, 1.134, 18.522], [1.962, 6.682, 21.44], [5.097, 4.747, 12.389], [0.893, 4.906, 21.952], [6.157, 0.344, 14.655], [0.444, 4.775, 24.072], [3.096, 8.51, 21.483], [1.81, 8.273, 25.544], [1.03, 4.511, 15.862], [0.642, 8.254, 21.984], [8.357, 10.021, 25.176], [7.06, 1.276, 25.554], [9.868, 8.499, 20.423], [5.761, 8.232, 21.864], [4.25, 4.767, 25.594], [0.443, 8.275, 24.069], [5.692, 8.272, 24.075], [4.27, 8.25, 18.036], [0.633, 1.269, 21.92], [5.926, 4.718, 21.865], [10.064, 3.173, 20.464], [4.794, 0.664, 17.493], [7.047, 7.292, 16.678], [3.326, 3.973, 14.341], [3.113, 1.146, 18.544], [7.271, 10.05, 17.056], [8.256, 8.599, 16.956], [9.2, 8.345, 18.465], [2.69, 4.721, 15.907], [2.568, 6.608, 15.034], [6.607, 2.391, 16.908], [8.252, 1.392, 14.852], [4.168, 2.572, 19.269], [1.642, 1.823, 19.528], [3.166, 3.48, 17.153], [5.785, 3.29, 14.538], [9.558, 4.886, 18.221], [2.176, 0.645, 17.209], [8.63, 5.534, 20.694], [1.517, 4.431, 19.478], [3.956, 9.11, 15.467], [4.684, 0.218, 15.622], [3.58, 1.3, 14.958], [2.272, 8.193, 16.778], [3.474, 6.485, 20.056], [7.733, 4.7, 16.037], [10.107, 4.926, 19.797], [3.135, 5.969, 17.424], [6.203, 4.061, 16.236], [3.244, 1.538, 21.674], [6.106, 9.961, 19.731]]}, "structure_after_r2SCAN": {"cell_angstrom": [10.5, 10.5, 31.0], "elements": "O Si Si O O Si Si O O Si O O O O O O Si Si O O O O O Si O O O O O Si O O Si Si Si O O O O O Si O Si O O Si O Si O O O O O O Si Si Si O Si O Si O O O O O Si Si Si O O O O O Hf O O O O O Hf O Hf O Hf O O O O Hf O O O O O Hf O Hf Hf O Hf O O Hf Hf O O O O Hf O O Hf O O Hf Hf O Hf Hf O Hf Hf O O O Hf O O O O Hf O Hf O O Hf Hf O O O O O O O Mo O Mo O Mo O O Pb O O O O O O O O O Mo O Pb O O Mo O Mo O O", "tags": "1000100101101101111100110000111110100111001011001001100111001011001001112222122121212212112222211222212112121122122112121111112121122112221111111111111111111111111111111111", "positions_angstrom": [[1.804, 3.174, 11.169], [0.858, 0.258, 6.787], [0.683, 7.931, 6.439], [0.767, 7.976, 8.069], [5.357, 5.391, 15.711], [5.648, 7.048, 6.693], [1.409, 3.101, 6.852], [2.278, 5.534, 12.69], [6.904, 7.275, 5.641], [3.874, 0.976, 11.613], [0.073, 9.694, 12.262], [8.52, 2.298, 8.314], [4.291, 2.297, 12.432], [5.217, 0.05, 11.632], [2.857, 6.079, 8.159], [2.649, 0.124, 12.268], [2.847, 6.86, 13.427], [4.749, 3.54, 13.327], [8.975, 7.66, 11.464], [1.842, 8.888, 10.448], [10.346, 3.455, 6.594], [1.143, 9.414, 5.905], [9.129, 1.037, 18.386], [9.337, 9.229, 11.288], [4.306, 6.373, 6.038], [8.108, 4.556, 7.093], [7.948, 8.412, 7.726], [8.141, 2.042, 5.841], [8.01, 10.119, 11.676], [7.787, 2.688, 9.699], [10.472, 4.488, 12.372], [1.556, 5.545, 10.285], [5.065, 6.258, 11.773], [8.178, 8.204, 6.105], [6.642, 0.039, 10.872], [1.36, 10.481, 8.31], [1.685, 6.778, 5.911], [3.383, 1.439, 10.11], [6.46, 9.418, 9.724], [1.998, 8.179, 13.052], [8.206, 0.493, 6.395], [6.148, 6.028, 7.842], [8.999, 3.841, 12.188], [6.993, 0.261, 7.49], [8.567, 2.868, 13.359], [1.664, 9.362, 12.012], [1.627, 2.932, 8.439], [8.802, 3.104, 6.918], [9.902, 9.481, 9.786], [5.395, 8.51, 7.423], [6.852, 3.969, 9.344], [8.942, 3.046, 10.762], [4.105, 6.404, 10.477], [9.749, 0.4, 6.909], [2.838, 5.842, 6.565], [2.589, 2.821, 9.77], [7.974, 6.453, 11.044], [6.453, 6.929, 11.325], [6.639, 9.308, 8.158], [1.596, 1.596, 6.219], [1.372, 4.678, 11.657], [2.412, 4.269, 6.279], [4.379, 7.108, 12.964], [6.851, 1.508, 10.253], [9.667, 7.594, 5.916], [8.064, 9.692, 5.4], [3.058, 5.544, 9.629], [0.899, 9.18, 9.16], [7.376, 5.182, 8.41], [8.242, 6.086, 9.467], [8.101, 5.178, 12.016], [3.651, 4.029, 9.57], [4.939, 6.298, 23.723], [4.609, 8.047, 25.534], [3.46, 9.798, 25.108], [7.418, 4.548, 25.488], [1.069, 9.748, 19.886], [9.862, 8.05, 25.531], [7.46, 9.801, 23.529], [8.543, 7.869, 21.327], [0.797, 1.048, 24.002], [5.838, 4.494, 17.963], [6.053, 4.547, 24.01], [0.77, 6.518, 19.924], [3.463, 2.797, 25.106], [2.166, 4.553, 25.484], [9.704, 8.589, 15.558], [7.466, 6.292, 23.527], [6.254, 0.878, 21.954], [7.392, 9.715, 21.444], [4.936, 2.798, 23.715], [4.935, 9.8, 23.724], [10.188, 6.301, 23.718], [2.164, 1.048, 25.474], [9.861, 4.553, 25.535], [2.51, 10.123, 21.432], [3.715, 9.995, 19.542], [8.716, 6.298, 25.111], [6.051, 1.05, 24.013], [9.859, 1.044, 25.53], [8.715, 2.799, 25.116], [6.389, 6.712, 19.492], [2.211, 2.802, 23.522], [2.084, 2.858, 21.329], [3.768, 4.417, 18.938], [7.467, 2.798, 23.53], [3.82, 3.871, 21.014], [10.187, 2.802, 23.726], [9.197, 10.236, 20.813], [10.415, 0.985, 19.831], [10.181, 9.798, 23.713], [7.42, 8.047, 25.48], [5.714, 6.471, 17.448], [2.211, 9.795, 23.521], [2.215, 6.297, 23.522], [5.499, 2.587, 21.165], [7.265, 6.199, 21.296], [4.606, 1.052, 25.534], [4.921, 8.168, 19.976], [3.463, 6.297, 25.109], [6.912, 2.247, 19.822], [7.131, 0.954, 18.401], [2.292, 6.467, 21.375], [5.189, 4.726, 12.322], [1.223, 4.692, 21.882], [6.496, 0.254, 14.546], [0.802, 4.552, 24.007], [3.446, 8.296, 21.414], [2.168, 8.05, 25.478], [1.255, 4.497, 15.88], [0.993, 8.043, 21.914], [8.714, 9.797, 25.11], [7.417, 1.052, 25.489], [10.211, 8.288, 20.356], [6.106, 8.023, 21.795], [4.608, 4.544, 25.529], [0.801, 8.051, 24.003], [6.049, 8.049, 24.01], [4.671, 8.076, 17.956], [0.995, 1.048, 21.856], [6.266, 4.494, 21.802], [10.408, 2.946, 20.417], [5.145, 0.505, 17.429], [7.443, 7.104, 16.642], [3.481, 3.945, 14.288], [3.443, 0.948, 18.502], [7.629, 9.889, 16.912], [8.628, 8.44, 16.865], [9.546, 8.218, 18.394], [2.917, 4.678, 15.888], [2.785, 6.579, 15.023], [6.95, 2.226, 16.764], [8.607, 1.201, 14.69], [4.463, 2.388, 19.156], [1.968, 1.625, 19.453], [3.423, 3.379, 17.051], [5.938, 3.192, 14.4], [9.868, 4.643, 18.188], [2.539, 0.492, 17.126], [8.963, 5.299, 20.656], [1.848, 4.226, 19.416], [4.322, 9.014, 15.399], [5.04, 0.118, 15.542], [3.921, 1.197, 14.895], [2.628, 8.139, 16.779], [3.789, 6.288, 19.985], [7.969, 4.547, 15.855], [10.436, 4.7, 19.754], [3.434, 5.858, 17.392], [6.456, 3.888, 16.086], [3.6, 1.315, 21.58], [6.478, 9.759, 19.651]]}, "run_times": ["melt and quench of 2 cells with the learned potential PET-MAD, 64 runs (172 atoms): 2,298 to 9,386 s each on 4 vCPUs (AMD EPYC, Intel Xeon).", "r²SCAN relaxation, 128 runs (172 atoms): 112 to 1,208 s each on 16 vCPUs (AMD EPYC, Intel Xeon).", "HSE06 single point, 4 runs (172 atoms): 526 to 946 s each on 16 vCPUs (AMD EPYC, Intel Xeon)."]}